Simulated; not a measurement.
{"formula": "CrH2P3O10·2H2O", "space_group": "P2/c", "property": "electric field gradients and quadrupole couplings", "method": {"name": "r²SCAN+U+rVV10 (U = 1 eV on Cr)", "program": "dft", "known_error": "In our tests on 74 crystals, none a known magnet or with a U, 83 quadrupole couplings lay typically 10% from the measured ones, but small ones can be far off, and in four salts with nearly degenerate d orbitals Fe's Mössbauer splittings were mostly 1.6 to 3 times too large."}, "notes": ["The gradients are for atoms at rest. Vzz is the tensor's principal value of largest size. A coupling is the size of eQVzz/h, for the isotope's tabulated quadrupole moment Q (Stone, IAEA, INDC(NDS)-0833, 2021). A site's number counts its element's sites in the structure's order.", "The gradients are those of the magnetic state, whose order, uneven filling of the orbitals or slight distortion can give a site a gradient or an asymmetry that the structure's symmetry forbids. Where it makes a site's atoms differ, the largest is given. An NQR line leaves out the hyperfine field of that order, which would split it.", "Our tests had no ²H. Where water or a CH₃, NH₃ or NH₄ group turns, a measured coupling is an average, and can be far smaller.", "The remaining notes are on the crystal's structure and ground state.", "In our tests on oxides, the gap in r²SCAN with a U missed measured ones by 0.5 eV on average, and was about as often too wide as too narrow.", "r²SCAN+U+rVV10 can choose the wrong magnetic order, or give one to a crystal that really has none."], "caution": "Some of these results are doubtful; see the notes after them.", "values": {"sites": {"Cr": {"Vzz_1e21_V_per_m2": 0.83, "asymmetry": 0.93, "isotope": "53Cr", "quadrupole_coupling_size_MHz": 3.02, "highest_NQR_line_MHz": 1.72}, "H1": {"Vzz_1e21_V_per_m2": 3.98, "asymmetry": 0.13, "isotope": "2H", "quadrupole_coupling_size_MHz": 0.275, "highest_NQR_line_MHz": 0.216}, "H2": {"Vzz_1e21_V_per_m2": 4.0, "asymmetry": 0.12, "isotope": "2H", "quadrupole_coupling_size_MHz": 0.277, "highest_NQR_line_MHz": 0.216}, "H3": {"Vzz_1e21_V_per_m2": 1.61, "asymmetry": 0.24, "isotope": "2H", "quadrupole_coupling_size_MHz": 0.112, "highest_NQR_line_MHz": 0.09}, "P1": {"Vzz_1e21_V_per_m2": -5.84, "asymmetry": 0.47}, "P2": {"Vzz_1e21_V_per_m2": 6.06, "asymmetry": 0.39}, "O1": {"Vzz_1e21_V_per_m2": 9.53, "asymmetry": 0.39, "Vzz_axis": "towards a neighbouring P", "isotope": "17O", "quadrupole_coupling_size_MHz": 5.9, "highest_NQR_line_MHz": 1.72}, "O2": {"Vzz_1e21_V_per_m2": 9.7, "asymmetry": 0.43, "Vzz_axis": "towards a neighbouring P", "isotope": "17O", "quadrupole_coupling_size_MHz": 6.0, "highest_NQR_line_MHz": 1.74}, "O3": {"Vzz_1e21_V_per_m2": 13.8, "asymmetry": 0.3, "Vzz_axis": "at 22° to its shortest bond (to P)", "isotope": "17O", "quadrupole_coupling_size_MHz": 8.51, "highest_NQR_line_MHz": 2.51}, "O4": {"Vzz_1e21_V_per_m2": 9.11, "asymmetry": 0.35, "Vzz_axis": "towards a neighbouring P", "isotope": "17O", "quadrupole_coupling_size_MHz": 5.64, "highest_NQR_line_MHz": 1.65}, "O5": {"Vzz_1e21_V_per_m2": -15.3, "asymmetry": 0.68, "Vzz_axis": "at 86° to the line to its nearest atom, an H", "isotope": "17O", "quadrupole_coupling_size_MHz": 9.46, "highest_NQR_line_MHz": 2.64}, "O6": {"Vzz_1e21_V_per_m2": 10.8, "asymmetry": 0.82, "Vzz_axis": "at 41° to the line to its nearest atom, an H", "isotope": "17O", "quadrupole_coupling_size_MHz": 6.67, "highest_NQR_line_MHz": 1.82}}}, "structure": {"cell": {"a": 7.821, "b": 4.896, "c": 11.789, "beta": 96.15}, "sites": [["Cr", "2a", 0, 0, 0], ["H", "4g", 0.2991, 0.0933, 0.3733], ["H", "4g", 0.4768, 0.0428, 0.8612], ["H", "4g", 0.5037, 0.3791, 0.3645], ["P", "2e", 0, 0.7533, 0.25], ["P", "4g", 0.2276, 0.4914, 0.0967], ["O", "4g", 0.0768, 0.0868, 0.8512], ["O", "4g", 0.1467, 0.3235, 0.5041], ["O", "4g", 0.145, 0.4426, 0.7142], ["O", "4g", 0.2026, 0.1908, 0.0751], ["O", "4g", 0.4104, 0.1229, 0.3464], ["O", "4g", 0.4209, 0.4446, 0.6243]], "relaxed_in": "r²SCAN+U+rVV10 (U = 1 eV on Cr)", "starting_structure": "a calculated one from the Materials Cloud three-dimensional crystals database, as copied in the data set Massive Atomic Diversity"}, "ground_state": {"method": "r²SCAN+U+rVV10", "program": "dft", "energy_above_hull_meV_per_atom": 9, "magnetic_order": "ferromagnetic", "kind_of_order_is_decided_in_this_method": false}, "notes_on_the_results": {"notes": ["By Löwdin's projections, O3's p orbital along the axis of Vzz holds 1.48 electrons, and the two across it 1.81 each on average; O5's p orbital along the axis of Vzz holds 1.95 electrons, and the two across it 1.55 each on average; O6's p orbital along the axis of Vzz holds 1.48 electrons, and the two across it 1.79 each on average. These counts move charge from anions to cations, so they compare only between sites with like neighbours, and to about 0.03 electron. In our tests such counts followed large changes of a gradient, but not always those of about 10%.", "Where the asymmetry is near 1, Vzz's sign and axis say little.", "The remaining notes are on the crystal's structure and ground state.", "The magnetic order is undecided, since the lowest states are too close to rank with confidence.", "The gap depends on the order: in r²SCAN+U+rVV10 and on the same k-points, another state, with opposed spins and no net moment, has a gap that is 0.06 eV wider."]}, "run_times": {"this_property": ["r²SCAN+U+rVV10 single point with electric field gradients (44 atoms, 96 k-points, spin-polarised): 65 s on 16 vCPUs (AMD EPYC).", "r²SCAN+U+rVV10 single point (44 atoms, 96 k-points, spin-polarised): 72 s on 16 vCPUs (AMD EPYC).", "Together these used 37 vCPU-minutes."]}}